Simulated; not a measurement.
{"formula": "Ca3Fe3N5", "space_group": "P-1", "property": "surface energy and band edges", "of": {"face": "(0 0 1)", "terminations": ["0.5 Ca (out of CaN), with CaN2 at 0.66 Å, Fe at 1.30 Å, Fe at 1.68 Å, CaN2 at 2.32 Å, CaN at 3.01 Å and Fe at 3.68 Å beneath it as cut", "Ca0.5N (out of CaN), with Fe at 0.66 Å beneath it as cut"]}, "method": {"name": "r²SCAN on a slab, with HSE06 for the band edges that are marked so", "program": "dft"}, "notes": ["The cut shares one plane's atoms unevenly between the two sides, and a face that ends in a whole plane can have very different values.", "The slab's two sides differ, so its energy and stress are their means, and any pair of numbers is in the order of the terminations.", "The slab is bare and stoichiometric. A learned potential (PET-OMat) chose its cut and starting positions, from which r²SCAN relaxed it, with its middle held.", "The remaining notes are on the crystal's structure and ground state.", "r²SCAN can choose the wrong magnetic order, or give one to a crystal that really has none."], "caution": "Some of these results are doubtful; see the notes after them.", "values": {"mean_surface_energy_J_per_m2": null, "ionisation_energy_eV": null, "electron_affinity_eV": null}, "structure": {"cell": {"a": 5.647, "b": 6.917, "c": 8.356, "alpha": 107.87, "beta": 106.69, "gamma": 94.9}, "sites": [["Ca", "2i", 0.1556, 0.1637, 0.1985], ["Ca", "2i", 0.1719, 0.372, 0.8873], ["Ca", "2i", 0.3051, 0.9173, 0.6029], ["Fe", "2i", 0.1972, 0.4478, 0.5696], ["Fe", "2i", 0.3874, 0.6289, 0.291], ["Fe", "2i", 0.4073, 0.825, 0.975], ["N", "2i", 0.1099, 0.5681, 0.3793], ["N", "2i", 0.245, 0.7331, 0.1099], ["N", "2i", 0.2525, 0.027, 0.8899], ["N", "2i", 0.327, 0.1994, 0.5066], ["N", "2i", 0.4747, 0.6038, 0.7936]], "relaxed_in": "r²SCAN", "starting_structure": "a calculated one from the Materials Project", "slab": {"atoms": 132, "thickness_A": 22.5, "surface_cell": {"a": 5.65, "b": 13.83, "gamma": 94.9}}}, "ground_state": {"method": "r²SCAN", "program": "dft", "energy_above_hull_meV_per_atom": 0, "magnetic_order": "antiferromagnetic"}, "notes_on_the_results": {"notes": ["The slab, or the cell that it's set against, may not have kept the crystal's state of spins and orbitals, since the slab has under a quarter of that cell's gap. So its figures are unreliable, and none is given as a value.", "The cut breaks 18.0 Ca–N (2.35 to 2.96 Å) and 5.1 Fe–N (1.88 to 1.95 Å) bonds per nm², besides 1.3 Ca–N (3.21 Å) contacts, for the two new faces together.", "The remaining notes are on the crystal's structure and ground state.", "Without a U, the gap in r²SCAN of a compound with moments on an open d shell can be several times too narrow."], "on_the_method": {"known_error": "None applies, since it gives no value."}}, "run_times": {"this_property": ["The learned potential PET-OMat, first guess at the structure, which DFT may not use (44 atoms): 12 s on 4 vCPUs (AMD EPYC).", "The learned potential PET-OMat, screening and relaxations of candidate slabs, 4 runs: from 1.7 min (at most 96 atoms, 1 face) to 17 min (at most 200 atoms, 9 faces) on 16 vCPUs (AMD EPYC), summing to 29 min.", "r²SCAN relaxation in a fixed cell, 8 runs (spin-polarised, cell with vacuum): from 1.8 min (88 atoms, 6 k-points, 8 steps) to 10 min (88 atoms, 21 k-points, 6 steps) on 16 vCPUs (AMD EPYC), summing to 43 min.", "r²SCAN relaxation in a fixed cell, 2 runs (132 atoms, 21 k-points, spin-polarised, cell with vacuum, 6 steps): 9.9 to 18 min each on 32 vCPUs (AMD EPYC).", "r²SCAN single point, 15 runs (spin-polarised): from 44 s (44 atoms, 84 k-points) to 10 min (88 atoms, 40 k-points, cell with vacuum) on 16 vCPUs (AMD EPYC), summing to 67 min.", "r²SCAN single point, 4 runs (132 atoms, 40 k-points, spin-polarised, cell with vacuum): 12 to 26 min each on 32 vCPUs (Intel Xeon), summing to 74 min.", "r²SCAN single point with band energies, 4 runs (spin-polarised): from 19 s (44 atoms, 16 k-points, bands at 1 k-point) to 16 min (176 atoms, 12 k-points, bands at 17 k-points, cell with vacuum) on 16 vCPUs (AMD EPYC), summing to 25 min.", "HSE06 single point with band energies (44 atoms, 16 k-points, bands at 4 k-points, spin-polarised): 82 s on 32 vCPUs (AMD EPYC).", "HSE06 single point, 2 runs (88 atoms, spin-polarised, cell with vacuum): 13 min (4 k-points) and 33 min (8 k-points) on 16 vCPUs (AMD EPYC).", "HSE06 single point (88 atoms, 8 k-points, spin-polarised, cell with vacuum): 19 min on 32 vCPUs (AMD EPYC).", "Together these used 121 vCPU-hours.", "These runs were for 4 cuts of its faces together."]}}